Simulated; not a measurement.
{"formula": "CrVO3", "space_group": "P1", "property": "Bader charges", "method": {"name": "r²SCAN+U (U = 1 eV on Cr and 1 eV on V), with Bader's analysis of the density", "program": "our DFT code", "known_error": "In our tests on over 100 crystals, our DFT code's and VASP's mean charges of an element differed by 0.01 e in the median, and by about 0.3 e at most, in perchlorates, where our DFT code's match a calculation with all the electrons."}, "notes": ["A Bader charge is not an oxidation state: in a salt it's usually smaller, and in an alloy it also counts how the atoms share the space.", "Our own script averages the atoms' charges, and gives any maximum of the density on a bond between two like atoms of a non-metal or metalloid to those atoms.", "The remaining notes are on the crystal's structure and ground state.", "In our tests on oxides, the gap in r²SCAN with a U missed measured ones by 0.5 eV on average, and was about as often too wide as too narrow.", "r²SCAN+U can choose the wrong magnetic order, or give one to a crystal that really has none."], "structure": {"cell": {"a": 5.01, "b": 5.405, "c": 8.647, "alpha": 105.05, "beta": 90.01, "gamma": 117.45}, "sites": [["Cr", "1a", 0, 0, 0], ["Cr", "1a", 0.0378, 0.0836, 0.348], ["Cr", "1a", 0.2909, 0.5869, 0.0986], ["Cr", "1a", 0.7918, 0.5848, 0.6015], ["V", "1a", 0.249, 0.491, 0.7481], ["V", "1a", 0.4911, 0.9882, 0.4987], ["V", "1a", 0.549, 0.0911, 0.8494], ["V", "1a", 0.7419, 0.4897, 0.2487], ["O", "1a", 0.1984, 0.7935, 0.297], ["O", "1a", 0.238, 0.7917, 0.6483], ["O", "1a", 0.2433, 0.7926, 0.9511], ["O", "1a", 0.2926, 0.2913, 0.2028], ["O", "1a", 0.295, 0.2969, 0.8993], ["O", "1a", 0.3358, 0.2959, 0.5481], ["O", "1a", 0.7103, 0.7925, 0.8001], ["O", "1a", 0.7406, 0.7941, 0.1471], ["O", "1a", 0.7437, 0.7927, 0.4539], ["O", "1a", 0.7985, 0.2932, 0.3985], ["O", "1a", 0.7907, 0.2887, 0.7013], ["O", "1a", 0.8404, 0.2917, 0.0485]], "relaxed_in": "r²SCAN+U (U = 1 eV on Cr and 1 eV on V)", "starting_structure": "a calculated one from the Materials Project"}, "values": {"mean_charges_e": {"Cr": 1.86, "V": 1.95, "O": -1.27}, "mean_basin_volumes_Å3": {"Cr": 7.7, "V": 7.8, "O": 11.4}}, "ground_state": {"method": "r²SCAN+U", "program": "our DFT code", "energy_above_hull_meV_per_atom": 9, "magnetic_order": "antiferromagnetic"}, "run_times": {"this_property": ["Our DFT code, r²SCAN+U single point with Bader charges (40 atoms, 128 k-points, spin-polarised): 9.7 min on 16 vCPUs (Intel Xeon)."]}}